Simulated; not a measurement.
{"formula": "Ba2Ir4In13", "space_group": "Cmc2_1", "property": "electric field gradients and quadrupole couplings", "method": {"name": "r²SCAN", "program": "dft", "known_error": "These runs use's own PAW data, which differ from the ground state's."}, "notes": ["The gradients are for atoms at rest. Vzz is the tensor's principal value of largest size. A coupling is the size of eQVzz/h, for the isotope's tabulated quadrupole moment Q (Stone, IAEA, INDC(NDS)-0833, 2021). A site's number counts its element's sites in the structure's order.", "Spin–orbit coupling is left out, which can move the gradients at and beside Ir and In. In our tests it moved some heavy elements' by next to nothing, and Bi's in Bi₂Se₃ by over half."], "caution": "Some of these results are doubtful; see the notes after them.", "structure": {"cell": {"a": 4.516, "b": 29.176, "c": 13.753}, "sites": [["Ba", "4a", 0, 0.0399, 0], ["Ba", "4a", 0, 0.2475, 0.3231], ["Ir", "4a", 0, 0.0818, 0.6923], ["Ir", "4a", 0, 0.0883, 0.3126], ["Ir", "4a", 0, 0.1849, 0.6289], ["Ir", "4a", 0, 0.1907, 1.0006], ["In", "4a", 0, 0.0027, 0.2536], ["In", "4a", 0, 0.1145, 0.5001], ["In", "4a", 0, 0.1464, 0.1644], ["In", "4a", 0, 0.1561, 0.8211], ["In", "4a", 0, 0.2749, 0.6046], ["In", "4a", 0, 0.2844, 0.0183], ["In", "4a", 0, 0.3494, 0.836], ["In", "4a", 0, 0.3598, 0.1665], ["In", "4a", 0, 0.3624, 0.4857], ["In", "4a", 0, 0.4286, 0.6797], ["In", "4a", 0, 0.4316, 0.3223], ["In", "4a", 0, 0.4549, 0.8969], ["In", "4a", 0, 0.4627, 0.1079]], "relaxed_in": "r²SCAN", "starting_structure": "a measured one from the Crystallography Open Database"}, "values": {"sites": {"Ba1": {"Vzz_1e21_V_per_m2": -6.32, "asymmetry": 0.29, "isotope": "137Ba", "quadrupole_coupling_size_MHz": 36.0, "highest_NQR_line_MHz": 18.3}, "Ba2": {"Vzz_1e21_V_per_m2": -4.12, "asymmetry": 0.92, "isotope": "137Ba", "quadrupole_coupling_size_MHz": 23.5, "highest_NQR_line_MHz": 13.3}, "Ir1": {"Vzz_1e21_V_per_m2": 4.75, "asymmetry": 0.9, "Vzz_axis": "along a", "isotope": "191Ir", "quadrupole_coupling_size_MHz": 93.8, "highest_NQR_line_MHz": 52.8}, "Ir2": {"Vzz_1e21_V_per_m2": -4.17, "asymmetry": 0.84, "Vzz_axis": "along a", "isotope": "191Ir", "quadrupole_coupling_size_MHz": 82.3, "highest_NQR_line_MHz": 45.7}, "Ir3": {"Vzz_1e21_V_per_m2": -9.76, "asymmetry": 0.07, "Vzz_axis": "along b (towards a neighbouring In)", "isotope": "191Ir", "quadrupole_coupling_size_MHz": 193, "highest_NQR_line_MHz": 96.4}, "Ir4": {"Vzz_1e21_V_per_m2": -6.44, "asymmetry": 0.43, "Vzz_axis": "at 42° to its shortest bond (to In)", "isotope": "191Ir", "quadrupole_coupling_size_MHz": 127, "highest_NQR_line_MHz": 65.5}, "In1": {"Vzz_1e21_V_per_m2": -29.9, "asymmetry": 0.05, "isotope": "115In", "quadrupole_coupling_size_MHz": 559, "highest_NQR_line_MHz": 93.1}, "In2": {"Vzz_1e21_V_per_m2": -27.3, "asymmetry": 0.63, "isotope": "115In", "quadrupole_coupling_size_MHz": 510, "highest_NQR_line_MHz": 82.1}, "In3": {"Vzz_1e21_V_per_m2": -30.5, "asymmetry": 0.03, "isotope": "115In", "quadrupole_coupling_size_MHz": 570, "highest_NQR_line_MHz": 95.0}, "In4": {"Vzz_1e21_V_per_m2": -23.1, "asymmetry": 0.75, "isotope": "115In", "quadrupole_coupling_size_MHz": 431, "highest_NQR_line_MHz": 68.5}, "In5": {"Vzz_1e21_V_per_m2": 16.2, "asymmetry": 0.97, "isotope": "115In", "quadrupole_coupling_size_MHz": 302, "highest_NQR_line_MHz": 46.3}, "In6": {"Vzz_1e21_V_per_m2": 11.5, "asymmetry": 0.86, "isotope": "115In", "quadrupole_coupling_size_MHz": 214, "highest_NQR_line_MHz": 33.4}, "In7": {"Vzz_1e21_V_per_m2": 15.2, "asymmetry": 0.28, "isotope": "115In", "quadrupole_coupling_size_MHz": 284, "highest_NQR_line_MHz": 47.0}, "In8": {"Vzz_1e21_V_per_m2": 24.4, "asymmetry": 0.64, "isotope": "115In", "quadrupole_coupling_size_MHz": 455, "highest_NQR_line_MHz": 73.3}, "In9": {"Vzz_1e21_V_per_m2": 13.6, "asymmetry": 0.59, "isotope": "115In", "quadrupole_coupling_size_MHz": 253, "highest_NQR_line_MHz": 41.0}, "In10": {"Vzz_1e21_V_per_m2": 6.81, "asymmetry": 0.08, "isotope": "115In", "quadrupole_coupling_size_MHz": 127, "highest_NQR_line_MHz": 21.2}, "In11": {"Vzz_1e21_V_per_m2": 8.43, "asymmetry": 0.26, "isotope": "115In", "quadrupole_coupling_size_MHz": 157, "highest_NQR_line_MHz": 26.1}, "In12": {"Vzz_1e21_V_per_m2": 13.7, "asymmetry": 0.03, "isotope": "115In", "quadrupole_coupling_size_MHz": 256, "highest_NQR_line_MHz": 42.6}, "In13": {"Vzz_1e21_V_per_m2": 8.86, "asymmetry": 0.07, "isotope": "115In", "quadrupole_coupling_size_MHz": 165, "highest_NQR_line_MHz": 27.6}}}, "ground_state": {"method": "r²SCAN", "program": "dft", "energy_above_hull_meV_per_atom": 0, "magnetic_order": "none"}, "notes_on_the_results": {"notes": ["At Ir1, a coarser mesh of k-points changes the gradient by 6%.", "At Ir2, a coarser mesh of k-points changes the gradient by 8%.", "At Ir3, a coarser mesh of k-points changes the gradient by 10%.", "At Ir4, a coarser mesh of k-points changes the gradient by 12%.", "By Löwdin's projections in the DFT code, Ir1's d orbitals hold 8.22 electrons, and dxy + dx²−y² − (dxz + dyz)/2 − dz² is +0.03, with z along the axis of Vzz; Ir3's d orbitals hold 8.25 electrons, and dxy + dx²−y² − (dxz + dyz)/2 − dz² is 0.00, with z along the axis of Vzz; Ir4's d orbitals hold 8.23 electrons, and dxy + dx²−y² − (dxz + dyz)/2 − dz² is −0.03, with z along the axis of Vzz. These counts move charge from anions to cations, so they compare only between sites with like neighbours, and to about 0.03 electron. A positive imbalance makes Vzz more positive, but uneven p orbitals, which aren't counted, often outweigh it.", "The gradient at Ir1, Ir2, Ir3 and Ir4 is less sure than the known error says.", "At Ba1, Ba2, In1, In2, In3, In4, In5, In6, In7, In8, In9, In10, In11, In12 and In13, a coarser mesh of k-points may change the gradient by up to a quarter, or by 0.04 × 10²¹ V/m² where it is small.", "Where the asymmetry is near 1, Vzz's sign and axis say little."]}, "run_times": {"this_property": ["r²SCAN single point with electric field gradients (38 atoms, 144 k-points): 4.1 min on 16 vCPUs (Intel Xeon).", "r²SCAN single point with electric field gradients on a coarser k-mesh as a check (38 atoms, 81 k-points): 3.8 min on 4 vCPUs (Intel Xeon).", "r²SCAN single point (38 atoms, 144 k-points): 3.6 min on 16 vCPUs (AMD EPYC).", "Together these used 2.3 vCPU-hours."]}}